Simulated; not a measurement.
{"formula": "AgIrF5", "space_group": "C2/c", "property": "band gap", "method": {"name": "HSE06, without phonons or spin–orbit coupling", "program": "The DFT code (and the DFT code for the ground state's spin–orbit coupling)", "known_error": "In our one test on a magnet of a 4d or 5d metal HSE06's gap was about 2 eV wider than the measured one, and in 44 magnetic insulators of 3d metals it missed by 0.7 eV on average."}, "notes": ["Whether the gap is direct is judged in the zone of the magnetic cell, which is twice as large as the crystal's primitive cell and folds its bands.", "Spin–orbit coupling, which is left out, may change this gap.", "An atomic sphere holds only a third to three quarters of a 4d or 5d ion's spin.", "The remaining notes are on the crystal's structure and ground state.", "The magnetic orders were compared without spin–orbit coupling, which is strong on Ir, and can change which is lowest.", "r²SCAN can choose the wrong magnetic order, or give one to a crystal that really has none."], "caution": "The crystal's structure or ground state is in some doubt; see the notes after the results.", "structure": {"cell": {"a": 7.82, "b": 7.97, "c": 7.37, "beta": 115.85}, "sites": [["Ag", "4a", 0, 0, 0], ["Ir", "4b", 0, 0.5, 0], ["F", "4e", 0, 0.4004, 0.25], ["F", "8f", 0.0612, 0.2764, 0.9536], ["F", "8f", 0.2319, 0.0502, 0.358]], "relaxed_in": "r²SCAN", "starting_structure": "a guess, made by putting other elements into another crystal's structure, and relaxing or resizing it with learned potentials"}, "values": {"band_gap_eV": 1.96, "gap_type": "indirect, but nearly direct", "least_direct_gap_eV": 1.97, "band_gap_with_spin_orbit_eV": null, "sizes_of_the_largest_moments_within_atomic_spheres_μB": {"Ir": 0.52}}, "ground_state": {"method": "r²SCAN", "program": "The DFT code, and the DFT code for spin–orbit coupling, in r²SCAN's locally collinear form", "energy_above_hull_meV_per_atom": 14, "band_gap_eV": 0.53, "band_gap_with_spin_orbit_eV": 0.53, "magnetic_order": "antiferromagnetic", "kind_of_order_is_decided_in_this_method": false}, "notes_on_the_results": {"notes": ["HSE06 with spin–orbit coupling isn't set up here for magnets. The change that the coupling makes in r²SCAN would leave a gap of 1.97 eV, but what it does to this partly filled shell there needn't hold in HSE06.", "The remaining notes are on the crystal's structure and ground state.", "The crystal lies 14 meV per atom above another structure of this formula, one built by analogy with a form of AgGeF₅, in space group C2/c too but with its atoms arranged differently.", "The magnetic order is undecided, since the lowest states are too close to rank with confidence.", "The gap depends on the order: in r²SCAN and on the same k-points, another state, with a net moment of 1.0 μB per formula unit, has a gap that is 0.15 eV narrower.", "Spin–orbit coupling takes the ground state's largest spin moment from 0.48 to 0.32 μB.", "The two runs' gaps are 0.55 eV with the coupling and 0.55 eV without it, and the gap that is given adds that change to the ground state's own. With the coupling, single spins ended up to 24° from their starting order and axis, so its changes include that.", "With spin–orbit coupling, Ir's spin density can point many ways within each atom, and r²SCAN has no unique form for that. The run with it takes the locally collinear form, which follows the spin's direction at each point. The gap and Ir's spin can depend strongly on that choice, and on the code. The projected form, which is the DFT code's default and takes only the spin along one axis, tends to give narrower gaps, and the multicollinear form wider ones. None is known to be the most accurate."]}, "run_times": {"this_property": ["HSE06 single point with band energies (28 atoms, 24 k-points, bands at 6 k-points, spin-polarised): 2.2 min on 16 vCPUs (AMD EPYC)."]}}